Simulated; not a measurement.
{"defect": "Cu in place of Si", "passivant": "H", "place": "3.5 Å into the Si₀.₇₅Ge₀.₂₅ from interface 1, strained Si₀.₇₅Ge₀.₂₅(001) under SiO₂", "stack": "SiO₂ on strained Si₀.₇₅Ge₀.₂₅(001)", "series": ["H beside an impurity on one Si site of Si₀.₇₅Ge₀.₂₅ (at Si88) in a stack of SiO₂ on strained Si₀.₇₅Ge₀.₂₅(001), by the impurity"], "model": "The clean cell has 208 atoms and is 10.9 × 10.9 Å in the plane. It repeats 18 Å of Si₀.₇₅Ge₀.₂₅ and 12 Å of amorphous SiO₂, with no vacuum. In the plane the Si₀.₇₅Ge₀.₂₅ has r²SCAN's lattice constant of Si (a = 5.444 Å). The alloy is ordered, but its atoms that bond to the film's anions are all Si, and so are those that bear H. Its band edges are those of a 16-atom cell of another order, which in r²SCAN lay within 0.06 eV (about 10% of the gap) of the mean of six random 64-atom ones. The film is one small, fully bonded network of about 2.2 g/cm³, which stands in for the glass. The channel's atoms with one, two and three bonds to O number 2, 5 and 2 at interface 1, and 2, 5 and 0 at interface 2. The cell has the bonds of a model of SiO₂ on Si(001). That is one of 48 networks that were annealed by switching bonds under a model of springs, with six H atoms on chosen sorts of site. The learned potential PET-MAD relaxed the lowest, and r²SCAN chose among eight for a low energy, a clean gap, a small field in the channel and a usual density. The cell was aged until 47 anneals and pushes with PET-MAD proposed nothing that r²SCAN put 0.01 eV lower. r²SCAN then relaxed its atoms and its period. A real interface has many local structures, and this is only one. The disorder of so small a cell leaves a built-in field of about 0.5 V/nm in the film, in HSE06, which shifts its levels with depth. The alloy's order has two planes of pure Si and two of half Ge in turn, which a trend with depth will follow. The three planes beside interface 2 have no Ge.", "method": "Plane-wave PAW DFT in our DFT code, with waves that fade out about a cutoff of 510 eV and end at 561, the one k-point (¼, ¼, ¼) and 0.01 eV of Gaussian smearing. The meta-GGA r²SCAN and the screened hybrid HSE06 each relaxed all the atoms, at a fixed lattice. The learned potential PET-MAD, which knows no charge, relaxed 46 starts of the bare defect and 76 with the passivant, and proposed their forms. Rough neutral single points, and then the relaxed states' orbitals, suggested which charges could be stable with the Fermi level between about -0.2 and 1.2 eV on HSE06's scale below. No charge past ±4 was tried, nor past ±2 in a cell that differs from the clean one only by an O atom or an added H. r²SCAN relaxed the likeliest forms, and any that were built by rule, with the charge +3, +2, +1, 0, −1, −2 or −3 when bare and +2, +1, 0, −1 or −2 with the passivant. In each charge that the bare defect or the passivated one held, it also relaxed any new form among the lowest two that another learned potential found from those forms and 32 or more distortions. For the bare and the passivated defect that search had two rounds, whose starts and forms are counted together, repeats included. The second had more and other distortions, and handed up to twice as many forms to r²SCAN. HSE06 relaxed the lowest of them, and further starts. Each charge's lowest state was then solved again with a free spin and a search for lower electronic states. A charge counts only if it stays at the defect, and its periodic images are removed by this study's own solution of Komsa and Pasquarello's model for layered dielectrics. The single points are only of the charges that HSE06 holds. So small a cell can't show a shallow level. A layer's band edges are calculated apart, in the same functional on a k-mesh, and lined up by the potential at its inner atoms. They are the bulk material's, and lack a thin layer's confinement, though a monolayer's are those of the lone sheet. A crystal's have r²SCAN's shift from spin–orbit coupling, which nothing else has, and a glass's lie in the tails of its bands. No energy has vibrations or temperature.", "known_errors": "Against 10 measured activation energies of H₂'s reaction with dangling bonds and of the H's loss, with zero-point terms, HSE06 was 0.35 eV off on average (16% of their size). That missed our marks, but beat predicting no change between like cases. The others' mean misses were: HISS 0.36 eV (17%), r²SCAN 0.39 eV (18%). At the Si and Ge of a channel, its barriers counted from H₂ in the gas were on average 0.33 eV too low (21%), and its energies to free an H atom 0.48 eV too high (18%). Some of the measured barriers count from H₂ dissolved in the oxide, which could move that first error by 0.1 eV (6%) either way. Those are all in Si, SiGe, SiC or SiO₂, and no other material's, passivant's or step's energy was checked. r²SCAN's anharmonic X–H stretches were on average 2.6% from 12 measured ones, some of them on free surfaces. That failed our check, as it did no better between like cases than predicting no change. Against 10 measured levels of dangling bonds at Si and SiC under SiO₂, HSE06 was 0.58 eV off on average (28% of the gap). That failed our check, as it did no better between like cases than predicting no change. On Si its +1/0 levels were on average 0.31 eV too low (28%), and its 0/−1 levels 0.13 eV too high (12%). On SiC those of a C adatom over a second-layer C, which may not be the measured centre, were 2.01 eV too high (62%). Against 46 measured levels of main-group defects in bulk crystals, placed in the middle of such stacks' channels, HSE06 gave a value for 43, and was 0.13 eV off on average (7% of the gap). That missed our marks, but beat predicting no change between like cases. Against 24 measured levels of transition metals placed likewise, HSE06 was 0.18 eV off on average (13% of the gap). That passed our check. Against 9 measured levels in insulators, which are less surely assigned, HSE06 gave a value for 7, and was 0.54 eV off on average (8% of the insulator's calculated gap), mostly too low. That missed our marks, but beat predicting no change between like cases. Against 36 measured valence offsets at insulators, HSE06 was 0.73 eV off on average (36% of their size), mostly too low. That missed our marks, but beat predicting no change between like cases. HSE06's isotropic hyperfine couplings were a median of 22% from 9 measured ones. That missed our marks, but beat predicting no change between like cases. A 4×4 k-mesh moved r²SCAN's formation energies of seven defects by up to 0.03 eV (about 1%) in a stack on Si that is 12 Å wide, and a Si vacancy's by 0.18 eV (about 5%) in one of 11 Å. The search for forms had one round unless the method says two, and it can miss a lower one, above all in a glass. After one round, a harder search put some charge over 0.1 eV lower in r²SCAN in 18 of 70 random defects, by 0.55 eV on average (19% of those formation energies) and up to 1.3. After two, a third round did so in 8 of 50 others, by 0.47 eV on average (23% of those formation energies) and up to 1.0. A state with fewer than two unpaired electrons had our DFT code's light search for lower electronic states, and its standard one lowered none of 180 such states. In 139 defects, VASP's r²SCAN levels on the same structures differed by 0.02 eV on average (0.8% of the first layer's HSE06 gap). In 73 cases drawn at random, a wider search from another seed found a passivated form over 0.1 eV lower in r²SCAN for 21, by up to 3.44 eV (74% of its binding energy). In 69 cases, VASP's r²SCAN binding energy on the same structures differed by 0.03 eV on average (0.5%).", "notes": ["The lone interstitial: In HSE06's charge +1 it brings the new bonds Si55–H209 and Ge61–H209. In HSE06's charge −1 it brings the new bond Si64–H209.", "Bare: At a level outside the gap of Si₀.₇₅Ge₀.₂₅, one of the two charges would in time give its carrier to those bands. It stays at the defect here, since this thin cell's gap is wider or its own atoms hold it.", "With the passivant: In charge −2 the atoms ended in different forms in HSE06 and r²SCAN, so part of their difference is one of structure."], "conventions": "Edges, levels and orbitals count from each functional's own valence edge of Si₀.₇₅Ge₀.₂₅, where that layer comes nearest to the bare defect, though a lone interstitial inside that layer counts from the edge at its own place. A built-in field makes that edge vary with depth, which moves any energy that changes the charge. A binding energy is what it takes to remove the passivant, and a reaction energy is negative where passivation gives energy off. An energy at an edge or at mid-gap has the Fermi level there in Si₀.₇₅Ge₀.₂₅, and each defect in its lowest held charge. Atoms keep their numbers in the clean stack, added ones follow those, and z runs across the layers. Each near atom is at its periodic image nearest the defect, so a bond may cross the cell's edge. An IAO charge is an atom's charge in our DFT code's intrinsic atomic orbitals.", "band_edges_eV": {"HSE06": {"Si₀.₇₅Ge₀.₂₅": {"valence": 0.0, "conduction": 0.91}, "amorphous SiO₂": {"valence": -3.73, "conduction": 3.74}}, "HISS": {"Si₀.₇₅Ge₀.₂₅": {"valence": 0.0, "conduction": 1.17}, "amorphous SiO₂": {"valence": -4.26, "conduction": 4.29}}, "TASK": {"Si₀.₇₅Ge₀.₂₅": {"valence": 0.0, "conduction": 0.84}, "amorphous SiO₂": {"valence": -3.55, "conduction": 4.94}}, "r²SCAN": {"Si₀.₇₅Ge₀.₂₅": {"valence": 0.0, "conduction": 0.57}, "amorphous SiO₂": {"valence": -3.13, "conduction": 3.23}}, "G₀W₀ from HSE06, in the bulk crystal, on HSE06's scale, with no like correction to the defect's levels": {"known_error": "G₀W₀'s edges aren't shown to be better than the hybrids'. It has no vertex terms or vibrations, its gap of Si is 1.41 eV, or 26% over the 1.12 measured at room temperature, and a start from r²SCAN made seven crystals' gaps 6 to 15% narrower.", "Si₀.₇₅Ge₀.₂₅": {"valence": -0.55, "conduction": 0.63}}}, "binding_energy_eV": {"against a free H atom": {"with both in charge 0": {"HSE06": 2.85, "HISS": 3.04, "r²SCAN": 2.6}, "with both in charge −1": {"HSE06": 2.53, "HISS": 2.67, "r²SCAN": 2.46}, "with both in charge −2": {"HSE06": 2.52, "HISS": 2.59, "r²SCAN": 2.51}, "at the valence edge": {"HSE06": 2.85, "HISS": 3.04, "r²SCAN": 2.6}, "at mid-gap": {"HSE06": 2.54, "HISS": 2.76, "r²SCAN": 2.46}, "at the conduction edge": {"HSE06": 2.52, "HISS": 2.59, "r²SCAN": 2.51}}, "against interstitial H, as found at one place 8.3 Å into the Si₀.₇₅Ge₀.₂₅": {"at the valence edge, where HSE06 gives that the charge +1": {"HSE06": 1.68, "r²SCAN": 1.55}, "at mid-gap, where HSE06 gives that the charge −1": {"HSE06": 1.83, "r²SCAN": 1.62}, "at the conduction edge, where HSE06 gives that the charge −1": {"HSE06": 1.36, "r²SCAN": 1.39}}}, "reaction_energy_at_mid-gap_eV": {"exchanging atoms with H₂ molecules": {"HSE06": -0.27, "HISS": -0.5, "r²SCAN": -0.13}}, "effect on the gap of Si₀.₇₅Ge₀.₂₅": {"bare, it has a deep level in the gap; with the passivant, it has a deep level in the gap": ["HSE06", "HISS", "TASK", "r²SCAN"]}, "lowest_held_charges_as_the_Fermi_level_rises_through_that_gap": {"bare": {"HSE06": ["0", "−1", "−2"], "HISS": ["0", "−1", "−2"], "TASK": ["0", "−1", "−2"], "r²SCAN": ["0", "−1", "−2"]}, "passivated": {"HSE06": ["0", "−1", "−2"], "HISS": ["0", "−1", "−2"], "TASK": ["0", "−1", "−2"], "r²SCAN": ["0", "−1", "−2"]}}, "charge_transition_levels_eV": {"bare": {"+1/0": {"HSE06": -0.22, "HISS": -0.17, "TASK": -0.31, "r²SCAN": -0.26}, "0/−1": {"HSE06": 0.15, "HISS": 0.31, "TASK": 0.01, "r²SCAN": 0.02}, "−1/−2": {"HSE06": 0.73, "HISS": 0.9, "TASK": 0.61, "r²SCAN": 0.54}, "−2/−3": {"HSE06": 1.2, "HISS": 1.47, "TASK": 0.98}}, "passivated": {"0/−1": {"HSE06": 0.47, "HISS": 0.68, "TASK": 0.22, "r²SCAN": 0.16}, "−1/−2": {"HSE06": 0.74, "HISS": 0.98, "TASK": 0.57, "r²SCAN": 0.49}}}, "agreement_of_the_functionals": {"spread_of_the_binding_energy_at_mid-gap": "0.30 eV, or 12% of HSE06's binding energy", "all_give_the_reaction_with_the_elements_one_sign": true}, "bare_at_mid-gap_in_HSE06": [{"charge": "−1", "net_spin_moment_mu_B": 0, "atoms": [{"atom": "Cu209", "bonds_angstrom": {"Si80": 2.288, "Si75": 2.298, "Si96": 2.303, "Ge91": 2.395}, "bond_angles_degrees": [99.9, 102.1, 109.2, 109.5, 115.8, 120.4], "iao_charge": 0.68}], "new_bonds_angstrom": {"Si75–Cu209": 2.3, "Si80–Cu209": 2.29, "Ge91–Cu209": 2.39, "Si96–Cu209": 2.3}, "largest_move_of_a_host_atom_angstrom": {"within 5 Å": 0.22, "beyond": 0.16}, "localised_orbitals": [{"eV": 0.83, "spin": "both", "filling": 0.0, "share_on_the_near_atoms": 0.7, "largest_shares": {"Cu209": 0.17, "Ge91": 0.12, "Si96": 0.08, "Si80": 0.07}}], "included_correction_for_periodic_images_eV": 0.05}], "passivated_in_HSE06": [{"charge": "0", "net_spin_moment_mu_B": 0, "atoms": [{"atom": "Cu209", "bonds_angstrom": {"H210": 1.66, "Si80": 2.281, "Si75": 2.318, "Si96": 2.35}, "bond_angles_degrees": [70.6, 89.1, 111.1, 116.4, 122.6, 132.1], "iao_charge": 0.67}, {"atom": "H210", "bonds_angstrom": {"Ge91": 1.62, "Cu209": 1.66}, "bond_angles_degrees": [110.4], "iao_charge": -0.14}, {"atom": "Si89", "bonds_angstrom": {"O107": 1.64, "Si83": 2.291, "Si86": 2.306, "Si96": 2.346}, "bond_angles_degrees": [95.5, 102.1, 111.5, 113.0, 113.8, 119.3], "iao_charge": 0.56, "iao_charge_in_the_clean_stack": 0.47}, {"atom": "Si104", "bonds_angstrom": {"O196": 1.637, "O144": 1.661, "Si96": 2.338, "Ge103": 2.436}, "bond_angles_degrees": [103.6, 104.6, 106.3, 108.7, 117.0, 117.2], "iao_charge": 1.08, "iao_charge_in_the_clean_stack": 1.03}, {"atom": "Si96", "bonds_angstrom": {"Si104": 2.338, "Si89": 2.346, "Cu209": 2.35, "Si87": 2.407}, "bond_angles_degrees": [94.3, 95.9, 111.4, 113.3, 113.9, 123.0], "iao_charge": -0.25, "iao_charge_in_the_clean_stack": -0.08}, {"atom": "Ge103", "bonds_angstrom": {"Si105": 2.366, "Si125": 2.428, "Si104": 2.436, "Ge95": 2.594}, "bond_angles_degrees": [100.5, 102.2, 107.3, 109.3, 112.7, 123.8], "iao_charge": -0.34, "iao_charge_in_the_clean_stack": -0.24}], "new_bonds_angstrom": {"Si75–Cu209": 2.32, "Si80–Cu209": 2.28, "Si89–Si96": 2.35, "Ge91–H210": 1.62, "Si96–Cu209": 2.35, "Ge103–Si104": 2.44, "Cu209–H210": 1.66}, "broken_bonds_angstrom": {"Si89–Si104": 3.44, "Si96–Ge103": 3.88}, "largest_move_of_a_host_atom_angstrom": {"within 5 Å": 1.36, "beyond": 1.22}, "localised_orbitals": [{"eV": 0.79, "spin": "both", "filling": 0.0, "share_on_the_near_atoms": 0.64, "largest_shares": {"Cu209": 0.15, "Si96": 0.13, "Si75": 0.13, "Ge67": 0.07}}], "included_correction_for_periodic_images_eV": 0.0, "near_atoms_angstrom": {"Cu209": [-0.09, 0.23, -0.79], "H210": [0.09, -0.23, 0.79], "Ge91": [1.26, -1.35, 0.92], "Si96": [-0.71, 2.38, -0.05], "Si80": [-1.47, -1.06, -2.07], "Si75": [0.98, 1.83, -2.08], "Si99": [2.83, -0.02, 2.08], "Si104": [-1.31, 2.43, 2.21], "Si81": [2.52, -2.38, -0.83], "Si102": [0.13, -3.14, 1.94], "Si85": [-2.85, -2.34, -0.65], "O196": [-0.13, 2.13, 3.31], "O190": [2.06, 0.6, 3.37], "Ge103": [-2.98, 0.71, 2.62], "Si83": [2.56, 3.04, -0.87], "O191": [-0.31, -0.36, 4.15], "Ge95": [-4.05, -0.74, 0.75], "Ge67": [2.42, 0.37, -3.41], "Si89": [0.82, 4.15, 0.13], "Si131": [0.66, 0.95, 4.1], "Si70": [-0.29, -2.4, -3.56], "H109": [-0.3, -2.76, 3.29], "Si87": [-2.83, 3.13, -0.88], "Si125": [-1.92, -0.63, 4.35], "O107": [1.14, 4.59, 1.68], "O144": [-1.77, 4.01, 2.45], "Si86": [-0.26, -5.06, -1.02], "Si105": [-4.71, 2.01, 3.58]}}, {"charge": "−1", "net_spin_moment_mu_B": 1, "atoms": [{"atom": "Cu209", "bonds_angstrom": {"H210": 1.618, "Si75": 2.281, "Si80": 2.296, "Ge91": 2.385}, "bond_angles_degrees": [85.7, 99.8, 106.3, 118.6, 119.4, 123.5], "iao_charge": 0.71}, {"atom": "H210", "bonds_angstrom": {"Si96": 1.612, "Cu209": 1.618}, "bond_angles_degrees": [95.0], "iao_charge": -0.15}, {"atom": "Si89", "bonds_angstrom": {"O107": 1.644, "Si83": 2.299, "Si86": 2.318, "Si96": 2.355}, "bond_angles_degrees": [101.1, 101.6, 108.6, 110.9, 115.8, 117.5], "iao_charge": 0.55, "iao_charge_in_the_clean_stack": 0.47}, {"atom": "Si104", "bonds_angstrom": {"O196": 1.644, "O144": 1.65, "Si96": 2.279, "Ge103": 2.466}, "bond_angles_degrees": [101.7, 102.8, 106.5, 111.2, 113.8, 120.8], "iao_charge": 1.07, "iao_charge_in_the_clean_stack": 1.03}, {"atom": "Si96", "bonds_angstrom": {"H210": 1.612, "Si104": 2.279, "Si89": 2.355, "Si87": 2.368}, "bond_angles_degrees": [79.9, 98.3, 99.1, 113.0, 119.9, 126.7], "iao_charge": -0.16, "iao_charge_in_the_clean_stack": -0.08}, {"atom": "Ge103", "bonds_angstrom": {"Si105": 2.347, "Si125": 2.414, "Si104": 2.466, "Ge95": 2.606}, "bond_angles_degrees": [97.5, 102.0, 107.2, 109.8, 111.2, 127.8], "iao_charge": -0.37, "iao_charge_in_the_clean_stack": -0.24}], "new_bonds_angstrom": {"Si75–Cu209": 2.28, "Si80–Cu209": 2.3, "Si89–Si96": 2.36, "Ge91–Cu209": 2.39, "Si96–H210": 1.61, "Ge103–Si104": 2.47, "Cu209–H210": 1.62}, "broken_bonds_angstrom": {"Si89–Si104": 3.51, "Si96–Ge103": 3.68}, "largest_move_of_a_host_atom_angstrom": {"within 5 Å": 1.24, "beyond": 0.81}, "hirshfeld_spins": {"Cu209": 0.18, "Ge91": 0.16, "Si80": 0.15, "Si99": 0.05}, "hyperfine_couplings_MHz": [{"atom": "Si80", "isotope": "Si-29", "isotropic": -206.4, "principal_values": [-247.6, -187.1, -184.6]}, {"atom": "Cu209", "isotope": "Cu-63", "isotropic": -60.9, "principal_values": [-135.9, -73.3, 26.4]}, {"atom": "Si99", "isotope": "Si-29", "isotropic": -88.1, "principal_values": [-98.0, -83.7, -82.6]}, {"atom": "Ge91", "isotope": "Ge-73", "isotropic": -64.4, "principal_values": [-82.6, -55.8, -54.6]}], "localised_orbitals": [{"eV": 0.17, "spin": "up", "filling": 1.0, "share_on_the_near_atoms": 0.61, "largest_shares": {"Cu209": 0.14, "Si80": 0.12, "Ge91": 0.12, "Ge71": 0.04}}, {"eV": 0.89, "spin": "down", "filling": 0.0, "share_on_the_near_atoms": 0.66, "largest_shares": {"Cu209": 0.16, "Si80": 0.13, "Ge91": 0.13, "Si99": 0.04}}], "included_correction_for_periodic_images_eV": 0.03}, {"charge": "−2", "net_spin_moment_mu_B": 0, "atoms": [{"atom": "Cu209", "bonds_angstrom": {"H210": 1.585, "Si75": 2.251, "Si80": 2.267, "Ge91": 2.356}, "bond_angles_degrees": [98.2, 99.8, 105.0, 106.2, 115.8, 128.9], "iao_charge": 0.72}, {"atom": "H210", "bonds_angstrom": {"Cu209": 1.585, "Si96": 1.648}, "bond_angles_degrees": [91.3], "iao_charge": -0.16}, {"atom": "Si89", "bonds_angstrom": {"O107": 1.649, "Si83": 2.3, "Si86": 2.321, "Si96": 2.385}, "bond_angles_degrees": [100.7, 102.1, 107.7, 112.2, 114.9, 118.3], "iao_charge": 0.54, "iao_charge_in_the_clean_stack": 0.47}, {"atom": "Si104", "bonds_angstrom": {"O196": 1.651, "O144": 1.655, "Si96": 2.28, "Ge103": 2.467}, "bond_angles_degrees": [101.7, 102.9, 106.0, 111.0, 115.5, 120.0], "iao_charge": 1.05, "iao_charge_in_the_clean_stack": 1.03}, {"atom": "Si96", "bonds_angstrom": {"H210": 1.648, "Si104": 2.28, "Si87": 2.357, "Si89": 2.385}, "bond_angles_degrees": [84.3, 95.6, 98.9, 102.5, 110.8, 146.3], "iao_charge": -0.17, "iao_charge_in_the_clean_stack": -0.08}, {"atom": "Ge103", "bonds_angstrom": {"Si105": 2.348, "Si125": 2.412, "Si104": 2.467, "Ge95": 2.612}, "bond_angles_degrees": [97.9, 101.9, 107.4, 109.7, 111.9, 126.7], "iao_charge": -0.37, "iao_charge_in_the_clean_stack": -0.24}], "new_bonds_angstrom": {"Si75–Cu209": 2.25, "Si80–Cu209": 2.27, "Si89–Si96": 2.39, "Ge91–Cu209": 2.36, "Si96–H210": 1.65, "Ge103–Si104": 2.47, "Cu209–H210": 1.59}, "broken_bonds_angstrom": {"Si89–Si104": 3.46, "Si96–Ge103": 3.68}, "largest_move_of_a_host_atom_angstrom": {"within 5 Å": 1.22, "beyond": 0.84}, "localised_orbitals": [{"eV": 0.57, "spin": "both", "filling": 1.0, "share_on_the_near_atoms": 0.63, "largest_shares": {"Ge91": 0.15, "Cu209": 0.14, "Si80": 0.12, "Si99": 0.05}}], "included_correction_for_periodic_images_eV": 0.14}], "hydrogen's_vibrations_in_r²SCAN": {"charge": "0", "harmonic_modes_of_its_H_with_all_other_atoms_held_per_cm": [357, 1195, 1543], "their_zero_point_energy_eV": {"H": 0.192, "D": 0.136}}, "higher_forms_with_the_passivant": {"charge 0": {"HSE06": [{"eV_higher": 0.2, "net_spin_moment_mu_B": 0, "new_bonds_angstrom": {"Si75–Cu209": 2.31, "Si80–Cu209": 2.31, "Si89–Si96": 2.34, "Ge91–Cu209": 2.41, "Si96–H210": 1.62, "Ge103–Si104": 2.46, "Cu209–H210": 1.62}, "broken_bonds_angstrom": {"Si89–Si104": 3.55, "Si96–Ge103": 3.7}}], "r²SCAN": [{"eV_higher": 0.08, "net_spin_moment_mu_B": 0, "new_bonds_angstrom": {"Si75–Cu209": 2.3, "Si80–Cu209": 2.3, "Si89–Si96": 2.34, "Ge91–Cu209": 2.4, "Si96–H210": 1.64, "Ge103–Si104": 2.46, "Cu209–H210": 1.61}, "broken_bonds_angstrom": {"Si89–Si104": 3.53, "Si96–Ge103": 3.7}}, {"eV_higher": 0.14, "net_spin_moment_mu_B": 0, "new_bonds_angstrom": {"Si75–Cu209": 2.3, "Si80–Cu209": 2.27, "Ge91–Cu209": 2.41, "Si96–H210": 1.6, "Cu209–H210": 1.6}}, {"eV_higher": 0.32, "net_spin_moment_mu_B": 0, "new_bonds_angstrom": {"Si75–Cu209": 2.29, "Si80–Cu209": 2.3, "Ge91–H210": 1.65, "Si96–Cu209": 2.31, "Cu209–H210": 1.6}}]}, "charge −1": {"HSE06": [{"eV_higher": 0.07, "net_spin_moment_mu_B": 1, "new_bonds_angstrom": {"Si75–Cu209": 2.29, "Si80–Cu209": 2.28, "Si89–Si96": 2.34, "Ge91–H210": 1.63, "Si96–Cu209": 2.3, "Ge103–Si104": 2.45, "Cu209–H210": 1.64}, "broken_bonds_angstrom": {"Si89–Si104": 3.42, "Si96–Ge103": 3.74}}], "r²SCAN": [{"eV_higher": 0.04, "net_spin_moment_mu_B": 1, "new_bonds_angstrom": {"Si75–Cu209": 2.29, "Si80–Cu209": 2.25, "Ge91–Cu209": 2.4, "Si96–H210": 1.62, "Cu209–H210": 1.57}}, {"eV_higher": 0.1, "net_spin_moment_mu_B": 1, "new_bonds_angstrom": {"Si75–Cu209": 2.25, "Si80–Cu209": 2.31, "Ge91–Cu209": 2.35, "Si96–H210": 1.56, "Cu209–H210": 1.59}}, {"eV_higher": 0.17, "net_spin_moment_mu_B": 1, "new_bonds_angstrom": {"Si75–Cu209": 2.28, "Si80–Cu209": 2.28, "Ge91–H210": 1.64, "Si96–Cu209": 2.28, "Cu209–H210": 1.6}}]}, "charge −2": {"r²SCAN": [{"eV_higher": 0.09, "net_spin_moment_mu_B": 0, "new_bonds_angstrom": {"Si75–Cu209": 2.26, "Si80–Cu209": 2.25, "Ge91–H210": 1.71, "Si96–Cu209": 2.27, "Cu209–H210": 1.56}}]}}, "charges_tried_and_not_held_with_the_passivant": {"r²SCAN": {"+2": "a hole lay in the stack's own filled states, wholly or in part", "+1": "a hole lay in the stack's own filled states, wholly or in part"}}, "run_times": ["r²SCAN relaxation in our DFT code, 25 runs (208 to 209 atoms): 37 to 507 s each on 16 vCPUs (AMD EPYC, AMD EPYC 9755, AMD EPYC 9R45, Intel Xeon, Intel Xeon 6975P-C, Intel Xeon Platinum 8488C).", "search of the defect's forms with the learned potential PET-MAD, 6 runs (208 to 209 atoms): 147 to 462 s each on 16 vCPUs (AMD EPYC, Intel Xeon).", "r²SCAN single point with a search for lower states in our DFT code, 4 runs (208 to 209 atoms): 89 to 239 s each on 16 vCPUs (AMD EPYC, AMD EPYC 9R45, Intel Xeon 6975P-C).", "r²SCAN rough single points on the proposed forms in our DFT code, 18 runs (208 to 209 atoms): 28 to 193 s each on 16 vCPUs (AMD EPYC, AMD EPYC 9755, Intel Xeon, Intel Xeon 6975P-C, Intel Xeon Platinum 8375C).", "r²SCAN relaxation in our DFT code, 69 runs (208 to 209 atoms): 11 to 38 s each on one H100.", "relaxations with a learned potential, and not DFT, 22 runs (208 to 209 atoms): 3 to 9 s each on one shared H100.", "r²SCAN single point with a search for lower states in our DFT code, 13 runs (208 to 209 atoms): 12 to 28 s each on one H100.", "HSE06 relaxation in our DFT code, 8 runs (208 to 209 atoms): 219 to 1,357 s each on 16 vCPUs (AMD EPYC, AMD EPYC 9755, AMD EPYC 9R45, Intel Xeon, Intel Xeon 6975P-C).", "HSE06 single point with a search for lower states in our DFT code, 9 runs (208 to 209 atoms): 32 to 40 s each on one H100.", "HSE06 relaxation in our DFT code, 13 runs (208 to 209 atoms): 16 to 46 s each on one H100.", "HISS single point with a search for lower states in our DFT code, 8 runs (208 to 209 atoms): 49 to 165 s each on one H100.", "HISS single point with a search for lower states in our DFT code (208 atoms): 58 s on one H200.", "TASK single point with a search for lower states in our DFT code, 8 runs (208 to 209 atoms): 13 to 22 s each on one H100.", "TASK single point with a search for lower states in our DFT code (208 atoms): 91 s on 16 vCPUs (AMD EPYC).", "r²SCAN displacements of hydrogen in our DFT code (209 atoms): 224 s on 16 vCPUs (AMD EPYC 9755).", "HSE06 single point with a search for lower states in our DFT code, 3 runs (209 atoms): 539 to 1,024 s each on 32 vCPUs (AMD EPYC 9755, Intel Xeon)."]}